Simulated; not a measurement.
{"formula": "Rb8O5", "space_group": "C2/m", "property": "Bader charges", "method": {"name": "r²SCAN+rVV10, with Bader's analysis of the density", "program": "our DFT code", "known_error": "In our tests on over 100 crystals, our DFT code's and VASP's mean charges of an element differed by 0.01 e in the median, and by about 0.3 e at most, in perchlorates, where our DFT code's match a calculation with all the electrons."}, "notes": ["Sites are numbered by element in the order of the structure's list, and are given only where an element's atoms differ by 0.05 e or more.", "A Bader charge is not an oxidation state: in a salt it's usually smaller, and in an alloy it also counts how the atoms share the space.", "Our own script averages the atoms' charges, and gives any maximum of the density on a bond between two like atoms of a non-metal or metalloid to those atoms.", "Electrons between the atoms, as in an electride, count as an atom's unless the density has a maximum there.", "The remaining notes are on the crystal's structure and ground state.", "r²SCAN+rVV10 can give a metal moments that are too large, or that the real one lacks, and can choose the wrong order."], "caution": "The crystal's structure or ground state is in some doubt; see the notes after the results.", "structure": {"cell": {"a": 12.068, "b": 8.359, "c": 9.013, "beta": 127.01}, "sites": [["Rb", "4i", 0.0113, 0, 0.7008], ["Rb", "4i", 0.4647, 0, 0.6753], ["Rb", "8j", 0.2237, 0.2226, 0.1737], ["O", "2a", 0, 0, 0], ["O", "4h", 0, 0.2617, 0.5], ["O", "4i", 0.2862, 0, -0.0002]], "relaxed_in": "r²SCAN+rVV10", "starting_structure": "a calculated one from the Alexandria database"}, "values": {"mean_charges_e": {"Rb": 0.78, "O": -1.24}, "charges_of_unlike_sites_e": {"O1": -1.03, "O2": -1.32, "O3": -1.27}, "mean_basin_volumes_Å3": {"Rb": 30.0, "O": 22.0}}, "ground_state": {"method": "r²SCAN+rVV10", "program": "our DFT code", "energy_above_hull_meV_per_atom": 123, "magnetic_order": "antiferromagnetic", "kind_of_order_is_decided_in_this_method": false}, "notes_on_the_results": {"notes": ["The basins leave out 4% of the cell, where the density is under 0.001 electrons per bohr³.", "The remaining notes are on the crystal's structure and ground state.", "The magnetic order is undecided, since the lowest states are too close to rank with confidence.", "In its magnetic order, a distortion strains the crystal by up to 0.2% and shifts atoms by up to 0.05 Å, which is averaged out in the structure that is given.", "The crystal's carriers and moments are those of holes in its anions' p bands. A functional without exact exchange spreads such holes too far, and so can a hybrid on the same symmetric structure. A real crystal would probably trap them, on single anions or in bonds between two, and not be a magnetic metal."]}, "run_times": {"this_property": ["Our DFT code, r²SCAN+rVV10 single point with Bader charges (26 atoms, 144 k-points, spin-polarised): 4.8 min on 16 vCPUs (Intel Xeon)."]}}